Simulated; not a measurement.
{"formula": "Ti4Rh5In", "space_group": "P4/mmm", "property": "Bader charges", "method": {"name": "r²SCAN, with Bader's analysis of the density", "program": "our DFT code", "known_error": "In our tests on over 100 crystals, our DFT code's and VASP's mean charges of an element differed by 0.01 e in the median, and by about 0.3 e at most, in perchlorates, where our DFT code's match a calculation with all the electrons."}, "notes": ["Sites are numbered by element in the order of the structure's list, and are given only where an element's atoms differ by 0.05 e or more.", "A Bader charge is not an oxidation state: in a salt it's usually smaller, and in an alloy it also counts how the atoms share the space.", "Our own script averages the atoms' charges, and gives any maximum of the density on a bond between two like atoms of a non-metal or metalloid to those atoms.", "Electrons between the atoms, as in an electride, count as an atom's unless the density has a maximum there."], "values": {"mean_charges_e": {"Ti": 1.47, "Rh": -1.27, "In": 0.5}, "charges_of_unlike_sites_e": {"Ti1": 1.44, "Ti2": 1.49, "Rh1": -1.43, "Rh2": -1.4, "Rh3": -1.07}, "mean_basin_volumes_Å3": {"Ti": 9.4, "Rh": 19.5, "In": 16.3}}, "structure": {"cell": {"a": 2.995, "c": 16.876}, "sites": [["Ti", "2g", 0, 0, 0.0986], ["Ti", "2g", 0, 0, 0.2955], ["Rh", "1c", 0.5, 0.5, 0], ["Rh", "2h", 0.5, 0.5, 0.1977], ["Rh", "2h", 0.5, 0.5, 0.3843], ["In", "1b", 0, 0, 0.5]], "relaxed_in": "r²SCAN", "starting_structure": "a calculated one from the Alexandria database"}, "ground_state": {"method": "r²SCAN", "program": "our DFT code", "energy_above_hull_meV_per_atom": 29, "magnetic_order": "none"}, "run_times": {"this_property": ["Our DFT code, r²SCAN single point with Bader charges (10 atoms, 576 k-points): 31 s on 4 vCPUs (AMD EPYC)."]}}